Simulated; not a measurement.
{"formula": "Ce4Fe3B6", "space_group": "R-3m", "property": "magnetic moments under pressure", "method": {"name": "r²SCAN, from cells of slightly less and more volume with the shape and atoms relaxed, at 0 K", "program": "dft", "known_error": "In our tests of r²SCAN on three strongly magnetic metals, the net moment's fall with pressure was within 12% of the measured one in two of them, but three times too small in YFe₂, and in 29 crystals whose d ln m/d ln V was 1 or more, another meta-GGA found no magnetic order in half, and typically differed by a factor of two in the rest."}, "notes": ["The remaining notes are on the crystal's structure and ground state.", "r²SCAN leaves the 4f electron of trivalent Ce at the Fermi level, which can make an insulator a metal. A partly filled 4f shell has several states in r²SCAN, and a calculation can end in one that is up to 0.1 eV per atom above the lowest. r²SCAN puts the magnetic metals Cr, Fe and Co too low in energy beside many of their compounds, so one that has been made can seem unstable, most of all where that element is among its competing phases.", "r²SCAN can give a metal moments that are too large, or that the real one lacks, and can choose the wrong order."], "caution": "Some of these results are doubtful; see the notes after them.", "structure": {"cell": {"a": 5.264, "c": 22.427}, "sites": [["Ce", "6c", 0, 0, 0.2591], ["Ce", "6c", 0, 0, 0.4071], ["Fe", "3a", 0, 0, 0], ["Fe", "6c", 0, 0, 0.1117], ["B", "18g", 0.3319, 0, 0.5]], "relaxed_in": "r²SCAN", "starting_structure": "a calculated one from the Materials Project"}, "values": {"log_moment_slope_with_log_volume": null, "hydrostatic_bulk_modulus_GPa": null}, "ground_state": {"method": "r²SCAN", "program": "dft", "energy_above_hull_meV_per_atom": 18, "magnetic_order": "antiferromagnetic"}, "notes_on_the_results": {"notes": ["Under pressure the energy jumps in a strained cell, as it does where the electrons end in another state, so the numbers that follow may be far off, and don't count as results. With 2% less and more volume (steps of 0.02 in ln V), and the shape and atoms relaxed, in the same magnetic order, the pressure changes by +1.74 and −1.57 GPa, which is a bulk modulus of 82.9 GPa. Each 1% of volume changes a by 0.25% and c by 0.50%. The integral of the spin density's size, which is 0.96 μB per atom, changes by −3.36% when squeezed and by +1.69% when stretched. Those make no single slope, as where the spin state changes. The squeezed side alone gives a d ln m/d ln V of 1.68 and the stretched side 0.85, and neither counts as a result.", "Its elastic constants didn't settle whether the structure is mechanically stable, and these results are for it with its symmetry kept."]}, "run_times": {"this_property": ["r²SCAN relaxation in a fixed cell, 7 runs (26 atoms, 338 k-points, spin-polarised): from 3.4 min (3 steps) to 5.8 min (6 steps) on 16 vCPUs (AMD EPYC), summing to 32 min."]}}